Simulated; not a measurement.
{"formula": "SrZrF6", "space_group": "Cmme", "property": "effective masses", "method": {"name": "r²SCAN without spin–orbit coupling or phonons, as the bare bands' conductivity masses, averaged over each edge's carriers at 300 K", "program": "The DFT code and BoltzTraP2 26.3.1"}, "notes": ["A carrier's mass is the harmonic mean over directions.", "The distance to the next band is the least at one k-point, among the states within 0.1 eV of the edge.", "Coordinates of k are in the reciprocal axes of the conventional cell.", "The remaining notes are on the crystal's structure and ground state.", "The gap of a halide in r²SCAN is typically 25 to 35% too narrow, by our tests."], "caution": "Some of these results are doubtful; see the notes after them.", "values": {"electron_mass_mₑ": 10, "electron_masses_by_direction_mₑ": {"along a": 7.0, "along b": 7.6, "along c": 40}, "electron_density_of_states_mass_mₑ": 10, "effective_density_of_conduction_states_at_300_K_per_cm3": 8.4e+20, "conduction_bottom_at": "zone-boundary point k = (0, 1, 0)", "distance_to_the_next_conduction_band_eV": 0.05, "hole_mass_mₑ": 3.9, "hole_masses_by_direction_mₑ": {"along a": 2.3, "along c": 4.8, "along b": 7.7}, "hole_density_of_states_mass_mₑ": 4.5, "effective_density_of_valence_states_at_300_K_per_cm3": 2.4e+20, "valence_top_at": "zone-boundary point k = (0, 1, 0)", "distance_to_the_next_valence_band_eV": 0.0}, "structure": {"cell": {"a": 7.55, "b": 10.946, "c": 5.332}, "sites": [["Sr", "4g", 0, 0.25, 0.4531], ["Zr", "4a", 0.25, 0, 0], ["F", "8m", 0, 0.0764, 0.1543], ["F", "16o", 0.1888, 0.1281, 0.7385]], "relaxed_in": "r²SCAN", "starting_structure": "a calculated one from the Materials Project"}, "ground_state": {"method": "r²SCAN", "program": "dft", "energy_above_hull_meV_per_atom": 0, "magnetic_order": "none"}, "notes_on_the_results": {"on_the_method": {"known_error": "We have no test on bands as narrow as its electrons' and holes', whose masses depend strongly on the functional, and whose real carriers often hop as small polarons."}}, "run_times": {"this_property": ["r²SCAN single point with band energies (16 atoms, 54 k-points, bands at 48 k-points): 15 s on 4 vCPUs (AMD EPYC).", "r²SCAN single point with band energies, 4 runs (16 atoms, 54 k-points): from 10 s to 12 s (both of those: bands at 320 k-points) on 16 vCPUs (AMD EPYC), summing to 44 s.", "BoltzTraP2, band interpolation and Boltzmann transport (16 atoms, 10 bands, 555 irreducible k-points): 6 s on 4 vCPUs (AMD EPYC).", "Together these used 13 vCPU-minutes."]}}